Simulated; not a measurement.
{"formula": "V3PtC", "space_group": "Pm-3m", "property": "magnetic ground state among collinear orders", "method": {"name": "r²SCAN", "program": "dft", "known_error": "On metals of V to Ni other than oxides and halides in our tests, it told rightly whether a magnet has a net moment or is an antiferromagnet in 82 of 96, made strong magnets' net moments 14% too large on average, and gave moments to 13 of 22 that have no magnetic order. Its competing phases and elements may have used any of our builds. Put on one zero, their energies agreed within 0.13 meV per atom in nine of ten, but about one magnetic run in fifty ended in another state."}, "notes": ["The moments are spins alone, and a site's is that within a sphere whose radius is about 0.4 of its atom's shortest bond.", "The values with spin–orbit coupling rest on a further run, with no atom moved and the spins started along c. All the others leave it out.", "Plain r²SCAN's moments in the antiferromagnetic metals that we tested were about right where the measured ones are large, but 1 to 2 μB too high where those are about 2 μB or less. Plain r²SCAN also gives moments, small or large, to many metals that have no magnetic order."], "caution": "Some of these results are doubtful; see the notes after them.", "values": {"magnetic_order": "antiferromagnetic", "kind_of_order_is_decided_in_this_method": true, "net_moment_μB_per_formula_unit": 0.0, "site_moments_μB": {"V": [0.74, -0.74, 0.62, -0.62], "Pt": [0.03, -0.03], "C": [0.06, -0.06]}, "with_spin_orbit": {"sizes_of_spin_moments_μB": {"V": {"from": 0.62, "to": 0.74}}}, "without_it_on_the_same_k_points": {"sizes_of_spin_moments_μB": {"V": {"from": 0.61, "to": 0.75}}}, "list_of_orders": [{"order": "the ground state's order (spins opposed in 1/3 of the V–V pairs at 2.80 Å and 1/3 of the bridged V–V pairs at 3.96 Å)", "energy_meV_per_magnetic_atom": -12.5}, {"order": "parallel spins", "energy_meV_per_magnetic_atom": 0}, {"order": "spins opposed in 2/3 of the V–V pairs at 2.80 Å and 1/3 of the bridged V–V pairs at 3.96 Å (0.4 to 0.8 μB on V)", "energy_meV_per_magnetic_atom": 7.1}]}, "structure": {"cell": {"a": 3.963}, "sites": [["V", "3c", 0, 0.5, 0.5], ["Pt", "1a", 0, 0, 0], ["C", "1b", 0.5, 0.5, 0.5]], "relaxed_in": "r²SCAN", "starting_structure": "a calculated one from the Alexandria database"}, "ground_state": {"method": "r²SCAN", "program": "dft", "energy_above_hull_meV_per_atom": 70}, "notes_on_the_results": {"notes": ["By their coarse meshes of k-points, the list's energies can be several meV off.", "Spins are opposed in 1/3 of the V–V pairs at 2.80 Å and in 1/3 at 3.96 Å. The spins form (100) layers 2.0 Å apart, two up and two down.", "This is the lowest state found from six collinear starts. The list's distances and energies, per V, are from rougher runs with fewer k-points, on the structure relaxed from parallel spins. With the two compared states relaxed and with the full k-points, this state lies 14.3 meV per V below parallel spins. The list leaves out further states, from +13.5 up.", "In its magnetic order, a distortion shifts atoms by up to 0.02 Å, which is averaged out in the structure that is given."]}}